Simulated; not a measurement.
{"fragment": "SiClI", "formula": "SiClI", "face": "tetragonal WSi₂(112)", "about": "Part of a network of reactions for the thermal atomic layer deposition of WSi2 on itself. The slab was cut from the crystal at rev-vdW-DF2's lattice (a = 3.226, c = 7.858 Å), and is 8.4 Å thick, with its lowest 57% of atoms held and Si outermost. In rev-vdW-DF2 it had the lowest surface energy of 19 endings of 9 low-index faces that aren't polar, each in its smallest cell, at chemical potentials midway between those of the film's equilibria with its two neighbouring solids. In rev-vdW-DF2's tests of this slab with Cl, CO and an adatom, a finer k-mesh than the energies' moved an energy of adsorption by up to 0.005 eV (0.3%), a wider cell (where the site was the same) by 0.04 eV (2.4%), and more held layers by 0.09 eV (5.5%), where the percentages are of those energies' mean size. Its outer atoms shift off their symmetric places, in patterns that lie within 0.02 eV a cell of one another. The film is taken to be this form of the crystal, though it may grow in another, or be amorphous.", "method": "Plane-wave PAW DFT. rev-vdW-DF2 made the structures and vibrations, from starts that learned potentials proposed, and r²SCAN+rVV10, optB88-vdW and RPBE are single points on those structures. optB88-vdW is close kin to rev-vdW-DF2, so their agreement shows little, and RPBE has no dispersion, so it binds large fragments too weakly. A star marks what is adsorbed. Each fragment is alone in its cell on a clean face, where a film that grows is crowded and rough. Energies are electronic, with no zero-point energy unless they say so. The slab is W24Si60, with its lowest 48 atoms held, in a cell of 1.24 nm² by 25 Å, with a dipole correction. Its k-mesh is 2×2 shifted for structures and 3×3 for energies, which are extrapolated from a Gaussian smearing of 0.2 eV. Each energy had a search for lower electronic states. rev-vdW-DF2's also tested for a magnet, and the other methods have spin only where it found one. Free molecules and solids were relaxed in rev-vdW-DF2 too, in cells and meshes of their own, and each method has one cutoff for them and the slab. Atoms count as bonded within 1.22 times the sum of their covalent radii plus 0.1 Å, and hollows of different stacking aren't told apart. Wavenumbers are with the slab held still, so by the reduced mass the stretch of a bond to one of its atoms is too low, by up to about half where that atom is much the lighter.", "search": "The learned potential PET-MAD relaxed 112 starts, which were made by docking it at random sites. It then tried 64 changes to the lowest. Another learned potential relaxed 144 more starts. DFT relaxed 5 of the proposed structures.", "known_errors": ["Against 9 binding energies of H, O and small molecules on Ru, Rh and Ir, derived from measurements, the mean absolute error was 0.33 eV (29% of the mean size) in rev-vdW-DF2, 0.49 (43%) in r²SCAN+rVV10, 0.33 (29%) in optB88-vdW and 0.29 (25%) in RPBE. In rev-vdW-DF2, all of them were too strong. RPBE's error is mostly that of NH₃ and two alkanes, which it binds too weakly or not at all. In rev-vdW-DF2, 7 differences between them of over 0.2 eV (0.61 on average) were 25% off, and 100% had the right sign. So rev-vdW-DF2 missed our pass mark (0.2 eV and 25%, with differences under 50% off and 85% right in sign). Trends between faces are barely tested. No measured case had a halogen, a precursor or a large ligand, or was on Mo or a compound.", "A random 75 early fragments were searched again, about three times as hard and from another seed. In rev-vdW-DF2 that found a state over 0.1 eV lower (3% of a mean formation energy) in 6 of them, by at most 0.8 eV. The larger ones among them had had about 50 to 65 starts on PET-MAD, where later ones have 112."], "first_starts_that_became_something_else_on_PET-MAD": {"SiCl* + I*": 20, "SiI* + Cl*": 10, "Cl* + I* + Si*": 5}, "formation_energy_eV": {"reaction": "HCl(g) + SiH4(g) + HI(g) → SiClI* + 3 H2(g)", "rev-vdW-DF2": -2.48, "r²SCAN+rVV10": -2.6, "optB88-vdW": -2.49, "RPBE": -1.56, "range": "1.04 eV, 46% of their mean size (0.12 eV without RPBE)", "signs": "agree"}, "in_rev-vdW-DF2": {"bonded": "Si to 1 Si and 1 W", "bonds_to_the_slab_Å": {"Si2–Si(s)": [2.28], "Si2–W(s)": [2.54]}, "own_bonds_Å": {"Cl1–Si2": 2.09, "Si2–I3": 2.51}, "bader_charge_e": -0.11, "bader_charges_e": {"Cl1": -0.74, "Si2": 1.07, "I3": -0.44}, "work_function_eV": {"clean": 4.63, "with_it": 4.87}, "d_band_centre_of_the_bonded_atoms_when_clean_eV": -0.31, "largest_move_of_a_slab_atom_Å": 0.27, "wavenumbers_cm-1": "22 34 70 72 115 175 267 377 500", "poses_and_their_eV_above_it_on_the_structures_mesh": [["Si to 1 Si and 1 W", 0.0], ["Si to 1 Si and 1 W", 0.02], ["Si to 2 Si", 0.17]], "structure_Å": "Cl1 0.00 0.00 2.52; Si2 1.19 -1.25 1.33; I3 2.97 -2.11 2.87; W(s) 1.61 -0.88 -1.15; Si(s) 0.09 -2.83 0.13"}, "run_times": ["a search for a fragment's poses with the learned potential PET-MAD (87 atoms): 413 s on 16 vCPUs (AMD EPYC).", "relaxations with a learned potential, and not DFT (87 atoms): 16 s on one shared H100.", "rev-vdW-DF2 relaxation of a slab, 6 runs (84 to 87 atoms): 26 to 341 s each on 16 vCPUs (AMD EPYC, Intel Xeon).", "rev-vdW-DF2 single point on a slab, with a search for lower electronic states, 3 runs (84 to 87 atoms): 16 to 328 s each on 16 vCPUs (AMD EPYC, Intel Xeon).", "r²SCAN+rVV10 single point on a slab, with a search for lower electronic states, 2 runs (84 to 87 atoms): 82 to 85 s each on 16 vCPUs (AMD EPYC).", "optB88-vdW single point on a slab, with a search for lower electronic states, 2 runs (84 to 87 atoms): 29 to 39 s each on 16 vCPUs (AMD EPYC).", "RPBE single point on a slab, with a search for lower electronic states, 2 runs (84 to 87 atoms): 19 to 36 s each on 16 vCPUs (AMD EPYC).", "rev-vdW-DF2 force constants of an adsorbate by finite differences in the DFT code (87 atoms): 247 s on 16 vCPUs (AMD EPYC)."]}